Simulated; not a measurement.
{"formula": "Gd2W3O12", "space_group": "Pbcn", "property": "refractive index and optical absorption", "method": {"name": "r²SCAN by independent particles, moved to HSE06's gap, without excitons, local fields, phonons or spin–orbit coupling", "program": "dft", "known_error": "We have no test on magnets, and in our tests on 54 other crystals with direct gaps over 1.2 eV, it missed the refractive index measured below the gap by 3% on average."}, "notes": ["In a magnet one shift for all transitions is crude, and those within an ion's own shell, which colour many such crystals, are missing. If p, d or f levels of W form a band edge, spin–orbit coupling mixes them, which can brighten a weak or forbidden transition, though not one that parity forbids. r²SCAN misplaces the f levels of Gd, so the transitions from or to them are unreliable.", "The onsets share the error of HSE06's gap. In our tests on 35 oxides of early transition metals to which it gave over 4 eV, HSE06's gap was always wider than the measured one, mostly an edge of absorption, by 1.0 eV on average.", "Coordinates of k are in the reciprocal axes of the conventional cell.", "The remaining notes are on the crystal's structure and ground state.", "In a wide-gap oxide of Ti, V, Nb, Ta, Mo or W, the gap in r²SCAN is typically 0 to 15% below the measured edge of absorption, by our tests.", "r²SCAN can choose the wrong magnetic order, or give one to a crystal that really has none."], "caution": "The crystal's structure or ground state is in some doubt; see the notes after the results.", "values": {"refractive_index_at_long_wavelengths": 1.7, "electronic_permittivity": 2.9, "refractive_index_at_589_nm": 1.73, "birefringence_at_long_wavelengths": 0.005, "birefringence_at_589_nm": 0.006, "abbe_number": 36, "onset_of_direct_absorption_at_1_per_μm_eV": 6.25, "onset_above_band_gap_eV": 0.06, "onset_of_direct_absorption_at_10_per_μm_eV": 6.35, "direct_absorption_at_589_nm_per_μm": 0, "efficiency_of_an_ideal_solar_cell_0.5_μm_thick_by_direct_absorption_percent": 0.0}, "structure": {"cell": {"a": 14.229, "b": 10.164, "c": 10.267}, "sites": [["Gd", "8d", 0.1178, 0.2492, 0.0312], ["W", "4c", 0, 0.9749, 0.25], ["W", "8d", 0.1425, 0.3905, 0.3851], ["O", "8d", 0.0343, 0.3191, 0.4329], ["O", "8d", 0.0611, 0.1256, 0.8631], ["O", "8d", 0.0818, 0.0762, 0.1665], ["O", "8d", 0.1384, 0.4371, 0.9127], ["O", "8d", 0.1607, 0.3601, 0.2167], ["O", "8d", 0.2353, 0.32, 0.4775]], "relaxed_in": "r²SCAN", "starting_structure": "a calculated one from the Materials Project"}, "ground_state": {"method": "r²SCAN", "program": "dft", "energy_above_hull_meV_per_atom": 32, "magnetic_order": "antiferromagnetic", "kind_of_order_is_decided_in_this_method": false}, "notes_on_the_results": {"notes": ["Every transition is moved up by 1.10 eV, which makes the least direct gap 6.23 eV, as in HSE06. The band gap in HSE06 is 6.19 eV, and without phonons nothing is absorbed between the two.", "The transition across r²SCAN's least direct gap, at the zone-boundary point k = (0, 0.5, 0), is weak: its Kane energy 2|p|²/m is 0.23 eV, as a mean over polarisations (0.05 along a, 0.17 along b and 0.48 along c). Several states lie at each end, and the Kane energy is summed over those at one end. The first transition at that point whose mean Kane energy is 1 eV or more lies 0.21 eV higher.", "The polarisations' onsets lie close together: their spread, from where one reaches 1 per μm to where all do, is 0.03 eV.", "Up to 13 eV, the mean ε₂, smoothed by 0.1 eV, has peaks of 4.4 at 6.7 eV, 4.8 at 7.3 eV, 3.4 at 8.9 eV and 3.7 at 11.3 eV.", "The remaining notes are on the crystal's structure and ground state.", "The crystal's relaxation began in space group P2_1/c with 68 atoms in the primitive cell, and ended within 0.03 Å of the higher symmetry of space group Pbcn.", "The crystal lies 32 meV per atom above another structure of this formula, one from the Materials Project in space group C2/c.", "The magnetic order is undecided, since the lowest states are too close to rank with confidence."]}, "run_times": {"this_property": ["HSE06 single point with band energies (68 atoms, 4 k-points, bands at 3 k-points, spin-polarised): 2.9 min on 32 vCPUs (AMD EPYC).", "r²SCAN single point with independent-particle optics (68 atoms, 36 k-points, 733 bands, k·p interpolation between the k-points, spin-polarised): 6.9 min on 32 vCPUs (AMD EPYC).", "r²SCAN single point with independent-particle optics (68 atoms, 36 k-points, 1 k-point for the optics, 316 empty bands, spin-polarised): 27 min on 16 vCPUs (AMD EPYC).", "Together these used 12 vCPU-hours."]}}